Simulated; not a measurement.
{"formula": "VCoB3", "space_group": "Cmcm", "property": "surface energy and work function", "of": {"face": "(0 1 0)", "termination": "Co, with B at 0.42 Å beneath it as cut"}, "method": {"name": "r²SCAN on a slab", "program": "dft", "known_error": "In our r²SCAN tests, work functions were 0.2 eV too low on average and up to 0.7 (37 faces of 16 crystals), and five elements' mean surface energies within 21% of measurement; compounds' are untested."}, "notes": ["The slab has no spin, so any moment that Co would take up at the face is left out.", "The surface stress is rough: in our test on one face of a metal, it went from 0.8 to 1.9 N/m with the mesh and the thickness.", "The cut breaks 45.1 Co–Co (2.64 Å) and 22.6 Co–B (2.02 Å) bonds per nm², for the two new faces together.", "The slab is bare and stoichiometric. A learned potential (PET-OMat) chose its cut and starting positions, from which r²SCAN relaxed it. A reconstruction may have been missed, and no other thickness was tried."], "structure": {"cell": {"a": 2.989, "b": 17.376, "c": 2.965}, "sites": [["V", "4c", 0, 0.0747, 0.25], ["Co", "4c", 0, 0.7959, 0.25], ["B", "4c", 0, 0.3751, 0.25], ["B", "4c", 0, 0.4749, 0.25], ["B", "4c", 0, 0.6797, 0.25]], "relaxed_in": "r²SCAN", "starting_structure": "a calculated one from the Materials Project", "slab": {"atoms": 20, "thickness_A": 17.4, "surface_cell": {"a": 2.96, "b": 2.99, "gamma": 90.0}}}, "values": {"surface_energy_J_per_m2": 2.73, "work_function_eV": 5.08, "tensile_surface_stress_averaged_over_directions_N_per_m": 3.8, "outer_atoms_move_out_from_slab_middle_A": {"Co": -0.08}}, "ground_state": {"method": "r²SCAN", "program": "dft", "energy_above_hull_meV_per_atom": 0, "magnetic_order": "none"}, "run_times": {"this_property": ["The learned potential PET-OMat, first guess at the structure, which DFT may not use (10 atoms): 9 s on 4 vCPUs (Intel Xeon).", "The learned potential PET-OMat, screening and relaxations of candidate slabs, 4 runs (at most 112 atoms): from 25 s (1 face) to 3.0 min (14 faces) on 16 vCPUs, summing to 5.0 min.", "r²SCAN relaxation in a fixed cell, 3 runs (cell with vacuum, 5 steps): from 18 s (20 atoms, 169 k-points) to 59 s (40 atoms, 65 k-points) on 16 vCPUs (AMD EPYC), summing to 1.7 min.", "r²SCAN single point, 5 runs: from 15 s (10 atoms, 3,059 k-points) to 47 s (40 atoms, 133 k-points, cell with vacuum) on 16 vCPUs (AMD EPYC), summing to 2.4 min.", "r²SCAN single point (10 atoms, 2,888 k-points): 43 s on 4 vCPUs (Intel Xeon 6975P-C).", "Together these used 2.5 vCPU-hours.", "These runs were for 3 cuts of its faces together."]}}